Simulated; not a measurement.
{"formula": "La3Al4", "space_group": "Cmcm", "property": "Bader charges", "method": {"name": "r²SCAN, with Bader's analysis of the density", "program": "our DFT code", "known_error": "In our tests on over 100 crystals, our DFT code's and VASP's mean charges of an element differed by 0.01 e in the median, and by about 0.3 e at most, in perchlorates, where our DFT code's match a calculation with all the electrons."}, "notes": ["Sites are numbered by element in the order of the structure's list, and are given only where an element's atoms differ by 0.05 e or more.", "A Bader charge is not an oxidation state: in a salt it's usually smaller, and in an alloy it also counts how the atoms share the space.", "Our own script averages the atoms' charges, and gives any maximum of the density on a bond between two like atoms of a non-metal or metalloid to those atoms.", "Electrons between the atoms, as in an electride, count as an atom's unless the density has a maximum there.", "The remaining notes are on the crystal's structure and ground state.", "r²SCAN can give a metal moments that are too large, or that the real one lacks, and can choose the wrong order."], "caution": "The crystal's structure or ground state is in some doubt; see the notes after the results.", "values": {"mean_charges_e": {"La": 1.13, "Al": -0.85}, "charges_of_unlike_sites_e": {"La1": 1.17, "La2": 1.11, "Al1": -0.67, "Al2": -1.0, "Al3": -0.86}, "mean_basin_volumes_Å3": {"La": 26.9, "Al": 26.6}}, "structure": {"cell": {"a": 4.567, "b": 11.704, "c": 14.005}, "sites": [["La", "4c", 0, 0.026, 0.25], ["La", "8f", 0, 0.27, 0.6019], ["Al", "4a", 0, 0, 0], ["Al", "4c", 0, 0.3151, 0.25], ["Al", "8f", 0, 0.4399, 0.0921]], "relaxed_in": "r²SCAN", "starting_structure": "a calculated one from the Alexandria database"}, "ground_state": {"method": "r²SCAN", "program": "our DFT code", "energy_above_hull_meV_per_atom": 73, "magnetic_order": "ferromagnetic", "kind_of_order_is_decided_in_this_method": false}, "notes_on_the_results": {"notes": ["The remaining notes are on the crystal's structure and ground state.", "Another structure of this formula, one from Alexandria in space group Immm, lies 24 meV per atom below the crystal.", "The magnetic order is undecided, since a rougher run with opposed spins, which are slight within the atomic spheres, ended near or below parallel spins and wasn't followed up."]}, "run_times": {"this_property": ["Our DFT code, r²SCAN single point with Bader charges (14 atoms, 288 k-points, spin-polarised): 35 s on 16 vCPUs (AMD EPYC)."]}}